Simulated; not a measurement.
{"formula": "CaMg2Ga10", "space_group": "Fmmm", "property": "plasma frequency and Fermi velocity", "method": {"name": "r²SCAN", "program": "The DFT code and BoltzTraP2 26.3.1", "known_error": "In our tests on 28 metals, its plasma frequencies missed the measured ones by 13% in the median and were mostly too high, most of all in the magnets Fe and FeSn, at 1.7 and 2.6 times the measured."}, "notes": ["BoltzTraP2 interpolated the bands from 7657 irreducible k-points. The sums over the Fermi surface are at 300 K, without spin–orbit coupling. The plasma frequency is Drude's, unscreened. All electrons are taken to have one mean free path λ, which isn't calculated. Correlations that make electrons heavier are left out."], "structure": {"cell": {"a": 6.024, "b": 12.704, "c": 13.186}, "sites": [["Ca", "4a", 0, 0, 0], ["Mg", "8d", 0.25, 0, 0.25], ["Ga", "8e", 0.25, 0.25, 0], ["Ga", "16m", 0, 0.1141, 0.393], ["Ga", "16m", 0, 0.1782, 0.1759]], "relaxed_in": "r²SCAN", "starting_structure": "a calculated one from the Alexandria database"}, "values": {"plasma_frequency_eV": 6.84, "rms_fermi_velocity_1e5_m_per_s": 9.54, "resistivity_times_mean_free_path_1e-16_ohm_m2": 10.8, "lowest_plasma_frequency_eV": 6.35, "highest_plasma_frequency_eV": 7.11, "resistivity_times_mean_free_path_along_best_axis_1e-16_ohm_m2": 10.3, "resistivity_times_mean_free_path_along_worst_axis_1e-16_ohm_m2": 12.0}, "ground_state": {"method": "r²SCAN", "program": "dft", "energy_above_hull_meV_per_atom": 166, "magnetic_order": "none"}, "notes_on_the_results": {"notes": ["The plasma frequency is 7.11 eV along c, 7.05 along a and 6.35 along b, with a root mean square of 6.84. On their own k-mesh, these sums have 0.38 states per eV and atom at the Fermi level.", "The resistivity times λ is 10.3 × 10⁻¹⁶ Ω m² along a, 10.4 along c and 12.0 along b, with a harmonic mean of 10.8."]}, "run_times": {"this_property": ["r²SCAN single point with band energies, 15 runs (13 atoms, 180 k-points): from 9 s (bands at 160 k-points) to 1.8 min (bands at 1,914 k-points) on 16 vCPUs, summing to 9.3 min.", "BoltzTraP2, band interpolation and Boltzmann transport, 5 runs (13 atoms, 7 bands): from 7 s (69 irreducible k-points) to 58 s (2,835 irreducible k-points) on 4 vCPUs (AMD EPYC), summing to 1.8 min.", "BoltzTraP2, band interpolation and Boltzmann transport (13 atoms, 7 bands, 7,657 irreducible k-points): 4.2 min on 32 vCPUs (AMD EPYC).", "Together these used 4.8 vCPU-hours."]}}